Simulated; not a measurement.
{"formula": "KMgP3O9", "space_group": "P-6c2", "property": "point defect", "of": {"defect": "Mg vacancy"}, "method": {"name": "r²SCAN supercell at one k-point, searched from several starting structures in PBEsol, corrected for its size, and set against HSE06's band edges", "program": "VASP 6.6.1, with our DFT code for the band edges and the permittivity, and pydefect 0.10.1 for the correction", "known_error": "This sort of defect wasn't checked systematically, but donors' levels deeper than 0.1 eV were 0.4 eV from measured ones on average, and anion vacancies' 0.6 eV, and localised holes were up to 0.8 eV too deep; formation energies were 0.5 eV off for Schottky and Frenkel pairs, nearly all in halides, and a like calculation of neutral oxygen vacancies was 0.8 eV off."}, "notes": ["Charges from +2 to −2 were calculated, in a supercell of 84 atoms whose images lie 9.8 Å apart. There, at one mean-value k-point, away from Γ, VASP relaxed 34 defect structures with PBEsol, and then, with r²SCAN, the best at each charge that the defect held. A relaxation stops, often at its first step in the second functional, once it is predicted to gain under 4 meV more in the first or 8 meV in the second, and that gain is counted. One that runs out of steps may have up to 50 meV left. The size correction (after Kumagai and Oba) uses a static permittivity of 4.9 to 5.3 by axis.", "The remaining notes are on the crystal's structure and ground state.", "A real form can lie above another if it is made at high pressure or temperature. DFT can also misrank two forms, as r²SCAN puts rutile above anatase, and hcp Co above bcc.", "The gap in r²SCAN is typically 20 to 30% too narrow, by our tests."], "caution": "Some of these results are doubtful; see the notes after them.", "structure": {"cell": {"a": 6.623, "c": 9.822}, "sites": [["K", "2a", 0, 0, 0], ["Mg", "2c", "1/3", "2/3", 0], ["P", "6k", 0.4416, 0.049, 0.25], ["O", "6k", 0.4275, 0.2839, 0.25], ["O", "12l", 0.0741, 0.4115, 0.12]], "relaxed_in": "r²SCAN", "starting_structure": "a measured one from the Crystallography Open Database"}, "values": {"host_band_gap_eV": 7.01, "stable_charges": [0, -1, -2], "further_charges_may_be_stable": true, "transition_levels": [{"charges": "0/-1", "above_valence_band_eV": null, "below_conduction_band_eV": null}, {"charges": "-1/-2", "above_valence_band_eV": 2.88, "below_conduction_band_eV": 4.13, "kind": "hole localised at the defect"}], "formation_energy_with_fermi_level_at_valence_band_top_eV": {"0": null, "-1": 5.4, "-2": 8.29}, "formation_energy_with_fermi_level_in_mid_gap_eV": 1.27, "growth_for_these_energies": {"favours_the_defect": "most", "chemical_potentials_from_elements_at_0_K_eV": {"Mg": -7.4}, "in_equilibrium_with": ["O₂ gas at 1000 K and 1 bar", "solid K₂P₄O₁₁ from our own calculations", "solid MgP₄O₁₁ from the Materials Project"]}, "opposite_growth": {"chemical_potentials_from_elements_at_0_K_eV": {"Mg": -3.84}, "in_equilibrium_with": ["elemental P", "solid KPO₃ from the Materials Project", "solid KMg₆(P₃O₁₀)(P₂O₇)₂ from the Materials Project"], "adds_to_formation_energy_eV": 3.55}, "unpaired_electrons": {"-1": 1, "-2": 0}, "capture_of_a_carrier": {"charge_before": -1, "captures": "electron", "zero_phonon_line_eV": 4.13, "relaxation_energy_eV": 1.44, "mean_phonon_energy_meV": 97, "huang_rhys_factor": null, "classical_barrier_to_nonradiative_capture_eV": 1.25, "emission_peak_if_radiative_eV": 2.69, "emission_width_at_300_K_eV": 0.9}}, "ground_state": {"method": "r²SCAN", "program": "our DFT code", "energy_above_hull_meV_per_atom": 6, "magnetic_order": "none"}, "notes_on_the_results": {"notes": ["Aligned by the mean electrostatic potential, HSE06's valence-band top lies 0.86 eV below r²SCAN's, and its conduction-band bottom 0.36 eV above r²SCAN's, whose gap is 5.80 eV with the supercell's settings. Unless it is said below, a deep level stays put while those edges move, so its depth changes by that edge's shift.", "The level (0/−1) isn't given: a further hole may well be held like the one before it, but this method can't show how deeply. At the level (−1/−2) the hole is localised on a single O (one with 1 K and 1 P neighbours). Its energy is taken from the orbital that it empties, in the distorted cell with that orbital filled, since r²SCAN would spread it out, and moves with the valence-band top from r²SCAN to HSE06. It isn't known whether the defect can turn positive.", "At a charge of −2, its 6 nearest O (at first 2.07 Å away) move about 0.25 Å outwards. At a charge of −1 the defect has the localised hole. 72% of its orbital is on one O, with 20% on another O nearby. The first O's bond to P, of 1.45 Å, lengthens by 0.07 Å, and its bond to K, of 2.60 Å, lengthens by 0.35 Å. The angle between those two bonds closes from 129° to 111°.", "At a charge of −1 the defect can capture an electron from the conduction-band bottom, which frees 4.13 eV. The atoms then move, by 5.3 amu^½ Å in mass-weighted distance, and give 1.44 eV to phonons, so the emission peaks at 2.69 eV. Of that relaxation, 0.42 eV is the correction for the cell's size, mostly for the ions' polarisation beyond it. The motion and its forces are only those within the cell. By the forces that set off that motion, the phonons' mean energy is 97 meV, and so the Huang–Rhys factor is 15. That makes the band 0.88 eV wide at half its height in the cold, and 0.90 eV at 300 K. The two states' parabolas cross 1.2 eV up, which is the classical barrier to capture without light. Any error in HSE06's gap passes into these energies. Stiff modes rule the phonons' mean energy, and far softer ones the atoms' motion, so that Huang–Rhys factor can't be trusted. The electron is taken from its band's edge, though by this method it first traps itself in this crystal, by 1.30 eV, which would lower the zero-phonon line by as much. In our tests in GaN, this method's emission peaks were 0.15 to 0.9 eV too low.", "At a charge of +2 at least one starting structure didn't settle, or rearranged the whole cell, and is left out. At a charge of 0 or above, the vacancy's holes can bond the anions around it in many ways. So further starting structures brought those anions together, or moved one towards the empty site. The most promising new structures, if any, were also relaxed in r²SCAN, and count where it finds them clearly lower. A still lower one isn't ruled out.", "These further numbers aren't settled. States at a charge of +1 and 0 aren't counted, since this method can't put a further, loosely held hole on the same footing as the trapped first one. If they are counted, then by r²SCAN's own states, at +2, +1, 0, −1 and −2, without the trapped one, (+1/0) lies 0.69 eV above the valence-band top, and (0/−1) lies 1.42 eV above the valence-band top.", "With the Fermi level at the valence-band top, K on Mg's site and a distant vacancy of K together cost 1.1 eV less, so there this vacancy may turn into such a pair. By this method a hole also traps itself in the perfect crystal, by 0.82 eV, so no more than the rest of its depth binds it to the defect.", "These numbers aren't settled, and are only for information. With the Fermi level at the valence-band top, the formation energy came out at 5.15 eV or less at a charge of 0. A bound isn't a run's energy, but that of the next charge with a weakly bound carrier added.", "O₂ is taken as no richer than at 1000 K and 1 bar, and all else is at 0 K. With the Fermi level less than 2.87 eV below the conduction-band bottom its energy is below zero, so it would form until it had pushed the Fermi level back.", "The size correction reaches 1.7 eV, so the energy at a charge of −2 is less sure. HSE06 often makes so wide a gap too narrow, by a few tenths of an eV or, in the widest, by over 2 eV, so levels may lie further from one edge or both than is given, and one just inside the true gap may be missed. The edges' error also passes into the formation energies of charged states, and of those with a shallow or localised carrier.", "The remaining notes are on the crystal's structure and ground state.", "The crystal lies 6 meV per atom above another structure of this formula, one from our own calculations in space group R3."]}, "run_times": {"this_property": ["Our DFT code, r²SCAN single point (28 atoms, 48 k-points): 18 s on 4 vCPUs (AMD EPYC).", "Our DFT code, HSE06 single point with band energies (28 atoms, 18 k-points, bands at 1 k-point): 48 s on 16 vCPUs (AMD EPYC).", "Our DFT code, r²SCAN single point with band energies (28 atoms, 75 k-points, bands at 4 k-points): 18 s on 4 vCPUs (AMD EPYC).", "Our DFT code, r²SCAN DFPT Γ-point phonons, permittivity and Born charges with their ground state (28 atoms, 48 k-points, further k-points of its own for the field's response): 70 s on 16 vCPUs (AMD EPYC).", "pydefect, finite-size charge corrections, 40 runs: 2 to 4 s each on 4 vCPUs, summing to 1.8 min.", "Its runs, timed or not, include those on the perfect crystal, and any on an element, but not those behind its hull of competing phases."]}}